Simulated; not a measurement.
{"formula": "YMgInS4", "space_group": "Imma", "property": "point defect", "of": {"defect": "Li on Mg's site"}, "method": {"name": "HSE06 supercell at one k-point, with the atoms held where r²SCAN left them after a search in PBEsol, and corrected for its size", "program": "VASP 6.6.1, with our DFT code for the band gap and the permittivities, and pydefect 0.10.1 for the correction", "known_error": "Only two deep acceptors' levels were checked, which were 0.06 and 0.13 eV deeper than measured; it binds localised holes less deeply than our study in r²SCAN, by up to 2 eV in the widest gaps."}, "notes": ["Charges from +3 to −1 were calculated, in a supercell of 56 atoms whose images lie 11.0 Å apart. There, at one mean-value k-point, away from Γ, VASP relaxed 18 defect structures with PBEsol, and then, with r²SCAN, the best at each charge that the defect held. A relaxation stops, often at its first step in the second functional, once it is predicted to gain under 4 meV more in the first or 8 meV in the second, and that gain is counted. One that runs out of steps may have up to 50 meV left. The size correction (after Kumagai and Oba) uses a static permittivity of 12.4 to 12.7 by axis.", "This Li has no valence electron left to give once the defect's charge is −1, so at +3 the further holes are on the host's atoms. Only the nearest neighbours are listed, so longer bonds may be left out.", "The remaining notes are on the crystal's structure and ground state.", "The gap in r²SCAN is typically 20 to 30% too narrow, by our tests."], "values": {"host_band_gap_eV": 1.72, "stable_charges": [3, -1], "transition_levels": [{"charges": "+3/-1", "above_valence_band_eV": 0.58, "below_conduction_band_eV": 1.14}]}, "structure": {"cell": {"a": 7.718, "b": 7.772, "c": 10.917}, "sites": [["Y", "4a", 0, 0, 0], ["Mg", "4c", 0.25, 0.25, 0.25], ["In", "4e", 0, 0.25, 0.6317], ["S", "8h", 0, 0.0213, 0.2485], ["S", "8i", 0.2446, 0.25, 0.0089]], "relaxed_in": "r²SCAN", "starting_structure": "a calculated one from the Alexandria database"}, "ground_state": {"method": "r²SCAN", "program": "our DFT code", "energy_above_hull_meV_per_atom": 28, "magnetic_order": "none"}, "notes_on_the_results": {"notes": ["VASP then ran HSE06 on four of the defect's structures and on the perfect cell, with the atoms held. Those are the states that were stable in r²SCAN or might become so, and the hybrid hasn't tested any other charge. The valence-band top is the perfect cell's highest level, moved by r²SCAN's step from its k-point to the true top, and the gap of 1.7 eV is HSE06's by our DFT code.", "As the Fermi level rises through the gap, the defect's charge goes from +3 to −1. (+3/−1) lies 0.58 eV above the valence-band top and 1.14 eV below the conduction-band bottom. It takes more than one electron at once (negative U), and there the charge +2 lies 0.96 eV higher by a hydrogen-like estimate, +1 lies 0.39 eV higher and 0 lies 0.22 eV higher.", "Counting from the valence-band top, the study from r²SCAN's energies, in the same gap, has (+3/0) at 0.46 eV; (0/−1) at 0.61 eV. That study's energy at a charge of 0 isn't plain r²SCAN's, whose self-interaction tends to spread a carrier. The trapped hole's energy is taken from its orbital, as calculated in the same structure without that carrier.", "At a charge of −1, it has 6 S at 2.61 to 2.70 Å, where Mg had 6 S at 2.63 Å. At a charge of +3, it has 4 S at 2.30 to 2.44 Å, where Mg had 6 S at 2.63 Å (of which 2 S are now 3.50 to 3.57 Å away), and lies 1.2 Å off the site, and one S atom has moved 2.1 Å towards the defect's site, and two S have formed a bond of 2.06 Å.", "With self-interaction taken out, the study in r²SCAN traps a hole 0.61 eV from the valence-band top, at a charge of 0. Methods can differ by half an eV or more on such a carrier, even on one structure."]}, "run_times": {"this_property": ["Our DFT code, r²SCAN single point (14 atoms, 3×3×3 k-mesh): 11 s on 4 vCPUs (Intel Xeon).", "Our DFT code, HSE06 single point (14 atoms, 48 k-points): 53 s on 16 vCPUs (Intel Xeon).", "Our DFT code, r²SCAN single point with band energies (14 atoms, 4×4×4 k-mesh, bands at 4 k-points): 18 s on 4 vCPUs (Intel Xeon).", "Our DFT code, r²SCAN DFPT Γ-point phonons, permittivity and Born charges with their ground state (14 atoms, 4×4×4 k-mesh, 5×5×5 k-mesh for the density and further k-points of its own for the field's response): 68 s on 16 vCPUs (AMD EPYC).", "pydefect, finite-size charge corrections, 26 runs: 2 to 3 s each on 4 vCPUs, summing to 54 s.", "Its runs, timed or not, include those on the perfect crystal, and the semilocal search for the defect's structures."]}}